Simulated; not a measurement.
{"formula": "HfNbSi", "space_group": "Pnma", "property": "Bader charges", "method": {"name": "r²SCAN, with Bader's analysis of the density", "program": "our DFT code", "known_error": "In our tests on over 100 crystals, our DFT code's and VASP's mean charges of an element differed by 0.01 e in the median, and by about 0.3 e at most, in perchlorates, where our DFT code's match a calculation with all the electrons."}, "notes": ["A Bader charge is not an oxidation state: in a salt it's usually smaller, and in an alloy it also counts how the atoms share the space.", "Our own script averages the atoms' charges, and gives any maximum of the density on a bond between two like atoms of a non-metal or metalloid to those atoms.", "Electrons between the atoms, as in an electride, count as an atom's unless the density has a maximum there.", "The values leave out spin–orbit coupling."], "values": {"mean_charges_e": {"Hf": 1.37, "Nb": 0.34, "Si": -1.7}, "mean_basin_volumes_Å3": {"Hf": 15.1, "Nb": 17.1, "Si": 20.7}}, "structure": {"cell": {"a": 6.965, "b": 3.606, "c": 8.429}, "sites": [["Hf", "4c", 0.0455, 0.25, 0.1658], ["Nb", "4c", 0.1317, 0.25, 0.5592], ["Si", "4c", 0.2513, 0.25, 0.8598]], "relaxed_in": "r²SCAN", "starting_structure": "a calculated one from the Open Quantum Materials Database"}, "ground_state": {"method": "r²SCAN", "program": "our DFT code", "energy_above_hull_meV_per_atom": 0, "magnetic_order": "none"}, "run_times": {"this_property": ["Our DFT code, r²SCAN single point with Bader charges (12 atoms, 400 k-points): 58 s on 4 vCPUs (AMD EPYC)."]}}